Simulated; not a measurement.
{"formula": "Hg2CdS3", "space_group": "Cc", "property": "surface energy and band edges", "of": {"face": "(0 1 0)", "termination": "HgCdS2, with Hg2S2 at 2.08 Å beneath it as cut"}, "method": {"name": "r²SCAN+rVV10 on a slab", "program": "dft"}, "notes": ["The cut breaks 4.1 Cd–S (2.53 Å) and 4.1 Hg–S (2.55 Å) bonds per nm², for the two new faces together.", "The slab is bare and stoichiometric. A learned potential (PET-OMat) chose its cut and starting positions, from which r²SCAN+rVV10 relaxed it.", "The values leave out spin–orbit coupling."], "caution": "Some of these results are doubtful; see the notes after them.", "values": {"surface_energy_J_per_m2": null, "ionisation_energy_eV": null, "electron_affinity_eV": null}, "structure": {"cell": {"a": 7.2, "b": 12.468, "c": 7.207, "beta": 109.52}, "sites": [["Hg", "4a", 0.0004, 0.0831, -0.0008], ["Hg", "4a", 0, 0.2507, 0.5], ["Cd", "4a", 0.4993, 0.0834, 0.4988], ["S", "4a", 0.3727, 0.4163, 0.1234], ["S", "4a", 0.3766, 0.0818, 0.1264], ["S", "4a", 0.3762, 0.249, 0.624]], "relaxed_in": "r²SCAN+rVV10", "starting_structure": "a calculated one from the Alexandria database", "slab": {"atoms": 24, "thickness_A": 12.5, "surface_cell": {"a": 7.2, "b": 7.21, "gamma": 70.5}}}, "ground_state": {"method": "r²SCAN+rVV10", "program": "dft", "energy_above_hull_meV_per_atom": 32, "magnetic_order": "none"}, "notes_on_the_results": {"notes": ["More than 3.5 Å below the face, neighbouring atoms move 0.5 Å against each other as the slab relaxes, so it may no longer be a piece of this crystal. So its figures are unreliable, and none is given as a value.", "The remaining notes are on the crystal's structure and ground state.", "In r²SCAN+rVV10, a gap as narrow as this crystal's is often half the real one, or less."], "on_the_method": {"known_error": "None applies, since it gives no value."}}, "run_times": {"this_property": ["The learned potential PET-OMat, first guess at the structure, which DFT may not use (12 atoms): 15 s on 4 vCPUs (AMD EPYC).", "The learned potential PET-OMat, screening and relaxations of candidate slabs, 4 runs (at most 128 atoms): from 53 s (1 face) to 6.0 min (15 faces) on 16 vCPUs, summing to 8.8 min.", "r²SCAN+rVV10 single point, 20 runs: from 16 s (12 atoms, 153 k-points) to 4.1 min (36 atoms, 64 k-points, cell with vacuum) on 16 vCPUs (AMD EPYC), summing to 29 min.", "r²SCAN+rVV10 single point, 2 runs (12 atoms, 96 k-points): 46 to 66 s each on 4 vCPUs.", "r²SCAN+rVV10 relaxation in a fixed cell, 7 runs (cell with vacuum): from 33 s (24 atoms, 16 k-points, 4 steps) to 4.5 min (96 atoms, 8 k-points, 7 steps) on 16 vCPUs (AMD EPYC), summing to 13 min.", "r²SCAN+rVV10 single point with band energies, 3 runs (cell with vacuum): from 88 s (36 atoms, 16 k-points, bands at 20 k-points) to 7.2 min (96 atoms, 9 k-points, bands at 14 k-points) on 16 vCPUs (AMD EPYC), summing to 14 min.", "r²SCAN+rVV10 single point with band energies, 2 runs (12 atoms, bands at 1 k-point): 24 s (4×4×4 k-mesh) and 26 s (63 k-points) on 4 vCPUs (AMD EPYC).", "HSE06 single point (12 atoms, 63 k-points): 34 s on 16 vCPUs (AMD EPYC).", "HSE06 single point, 2 runs (cell with vacuum): 11 min (24 atoms, 9 k-points) and 58 min (60 atoms, 3 k-points) on 16 vCPUs (AMD EPYC).", "HSE06 single point (60 atoms, 4 k-points, cell with vacuum): 77 min on 32 vCPUs (AMD EPYC).", "Together these used 77 vCPU-hours.", "These runs were for 6 cuts of its faces together."]}}